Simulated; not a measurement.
{"formula": "MnPtAl", "space_group": "P6_3/mmc", "property": "optical response and colour of a metal", "method": {"name": "r²SCAN", "program": "dft", "known_error": "In our tests on 21 metals, its reflectance near 633 nm missed the measured one by 4 percentage points in the median, but by 19 to 28 in copper, TiN and AuAl₂, and in an earlier test by 38 in VN."}, "notes": ["The spectrum is that of independent particles, without local fields or spin–orbit coupling. The free electrons' damping isn't calculated, but taken as 0.1 eV. The transitions between bands are smeared by 0.1 eV, and their lifetimes, which would smooth peaks and dips, are left out.", "A reflectance is a flat surface's at normal incidence, and the colour is that of its mirror reflection in daylight. They and ε are means over polarisations. The film is free-standing and has that mean ε, and the sunlight is AM1.5G. The sphere is far smaller than the wavelength, and a value for a range is a mean over photon energy.", "These are the figures of the magnetic order that is given, and can change much with that order. The plasma energy and colour can be far off if the moments are false.", "The lowest plasmon is taken as the first energy at which ε₁ rises through zero with an ε₂ under 2, or under 5 if that zero is sharp. The strongest peak of energy loss can lie far higher. Over 8 eV ε₁ often grazes zero, so the plasmon can be many eV wide, and another zero could have counted. Its energy hasn't been tested against measurement.", "The remaining notes are on the crystal's structure and ground state.", "r²SCAN can give a metal moments that are too large, or that the real one lacks, and can choose the wrong order.", "r²SCAN's large moments on Mn made several metals' volumes over 5% too large in our tests."], "caution": "The crystal's structure or ground state is in some doubt; see the notes after the results.", "values": {"unscreened_plasma_energy_of_free_electrons_eV": 6.47, "least_unscreened_plasma_energy_over_polarisations_eV": 6.29, "polarisation_of_plasmon_and_onset": "none, as they are those of the mean ε", "lowest_plasmon_eV": 17.71, "interband_onset_eV": null, "reflectance_percent": {"450 nm": 49, "550 nm": 55, "633 nm": 56, "650 nm": 57}, "permittivity_at_633_nm": {"ε1": -4.4, "ε2": 17}, "interband_ε2": {"0.5 eV": 44, "0.75 eV": 29, "1 eV": 15, "1.25 eV": 15, "1.5 eV": 13, "2 eV": 17, "3 eV": 9.7, "5 eV": 6.9}, "plasmonic_quality_−ε1/ε2_at_633_nm": 0.25, "colour_CIELAB": {"L*": 79, "a*": 0, "b*": 6, "C*": 6}, "sunlight_absorbed_by_an_opaque_piece_percent": 37, "daylight_through_a_10_nm_film_percent": 30, "width_of_hyperbolic_range_eV": 0.0, "absorption_of_a_small_sphere_in_water_um2_per_um3": {"400 to 700 nm": 21, "700 to 1350 nm": 6.7}, "mean_interband_ε2_from_800_to_2500_nm": 22}, "structure": {"cell": {"a": 4.33, "c": 5.504}, "sites": [["Mn", "2a", 0, 0, 0], ["Pt", "2c", "1/3", "2/3", 0.25], ["Al", "2d", "1/3", "2/3", 0.75]], "relaxed_in": "r²SCAN", "starting_structure": "a calculated one from the Open Quantum Materials Database"}, "ground_state": {"method": "r²SCAN", "program": "dft", "energy_above_hull_meV_per_atom": 0, "magnetic_order": "ferromagnetic", "kind_of_order_is_decided_in_this_method": false}, "notes_on_the_results": {"notes": ["The free electrons' plasma energy is 6.47 eV (6.3 across c and 6.8 along c). The mean ε₁ first rises through zero at 3.79 eV, but with an ε₂ of 7.7 that is too damped to count as a plasmon. The lowest zero that is sharp, or has little loss, is the plasmon at 17.71 eV. By axis, the lowest plasmons are: none under 8 eV (a zero at 3.00 eV is too damped) across c and 7.71 eV (a zero at 1.61 eV is too damped) along c.", "Up to 8 eV, the mean ε₂ of the transitions between bands has local peaks of 18 at 1.9 eV and 9.9 at 4.2 eV. It is already over 1 at 0.3 eV, the lowest energy that is looked at, so no onset is given. A clear window, in which it stays under 1 just above the plasmon, is looked for only where the plasmon lies under 5 eV.", "At 633 nm, depending on the polarisation, it reflects 54% across c and 62% along c, a contrast of 8 points.", "Between 0.5 and 5 eV, a small sphere of it in water absorbs with its most prominent peak at 3.76 eV, where its cross-section for each volume is 44 μm² per μm³ and ε is −0.46 + 7.7i for the polarisation that absorbs most. By 5 eV that cross-section has risen further, to 68. The sphere's plasmon needs ε₁ near −3.5 and a small ε₂.", "From 4.16 eV to 5.50 eV, ε₁ is negative for one polarisation and positive for another, and that is the widest of several such stretches. But to count as hyperbolic it has to be larger in size than ε₂ in both, and no such range is 0.05 eV wide. Within that stretch it comes nearest at 4.25 eV, where ε is 1.3 + 8.5i across c and −2.0 + 13i along c.", "The remaining notes are on the crystal's structure and ground state.", "The crystal's relaxation began in space group Pnma with 12 atoms in the primitive cell, and ended within 0.03 Å of the higher symmetry of space group P6_3/mmc.", "The magnetic order is undecided, since the lowest states are too close to rank with confidence."]}, "run_times": {"this_property": ["r²SCAN single point with independent-particle optics (6 atoms, 960 k-points, 240-point k-mesh for the optics, 90 bands, k·p interpolation between the k-points, spin-polarised): 2.7 min on 4 vCPUs (Intel Xeon)."]}}